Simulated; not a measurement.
{"formula": "KZnInCl4", "space_group": "P2_1/m", "property": "orbital make-up of the electronic states", "method": {"name": "r²SCAN+rVV10, with Löwdin's projections of the states", "program": "our DFT code", "known_error": "In our tests on 61 crystals, our DFT code and VASP agreed within 0.05 eV on a centre and 1 point on a share nine times in ten, but another choice of orbitals often changes a share by 10 to 60% of itself, and typically moves a centre by 0.1 eV, or by 0.3 for an early metal's d and 0.7 for a metal's p."}, "notes": ["Our DFT code projects the states on free atoms' orbitals, made orthogonal by Löwdin's method, and our own script averages over energy, so counts and shares are approximate.", "A shell's centre is the mean energy of the middle 80% of its filled states, over all its element's atoms, and its marks are the means around their 10% and 90% points. Its count includes its share of the bonds, so a formally empty shell has one too.", "In our tests against measurement (in arXiv:1505.05245 and arXiv:2007.11150), r²SCAN put the d states of Zn and Cd 1.6 to 3.2 eV too high.", "Energies are from the valence-band top, and states are counted down to −17 eV. A shell may have gaps between its marks, so its centre is a mean and needn't be a level. Weight in a distant band can pull a mark far out, and the centre too.", "The shares of the highest filled and the lowest empty state are means over any states that are degenerate with them. Those within 0.3 eV can differ, since a flatter band nearby can outweigh that state.", "The rest of the states lies in shells that aren't named, such as most elements' outer s, or in no orbital, as between the atoms. At the lowest empty state it is so large that the named shells are a poor description. Most metals' empty p shells aren't projected on, so their neighbours' counts and shares take in part of that weight.", "These states are calculated without spin–orbit coupling, which would split In 5p.", "The remaining notes are on the crystal's structure and ground state.", "The gap of a halide in r²SCAN+rVV10 is typically 25 to 35% too narrow, by our tests."], "values": {"filled_shells": {"K 3p": {"electrons_per_atom": 6.0, "centre_eV": -12.48, "lower_mark_eV": -12.5, "upper_mark_eV": -12.4}, "Zn 3d": {"electrons_per_atom": 10.0, "centre_eV": -5.9, "lower_mark_eV": -6.0, "upper_mark_eV": -4.5}, "In 5s": {"electrons_per_atom": 1.9, "centre_eV": -1.7, "lower_mark_eV": -4.2, "upper_mark_eV": -0.2}, "In 5p": {"electrons_per_atom": 0.7, "centre_eV": null, "lower_mark_eV": null, "upper_mark_eV": -1.8}, "Cl 3p": {"electrons_per_atom": 5.6, "centre_eV": -2.34, "lower_mark_eV": -4.4, "upper_mark_eV": -1.3}}, "shares_within_0.3_eV_of_the_valence_band_top_percent": {"In 5s": 52, "Cl 3p": 43, "Zn 3d": 1, "In 5p": 1, "the rest": 2}, "shares_within_0.3_eV_of_the_conduction_band_bottom_percent": {"In 5p": 57, "Cl 3p": 9, "In 5s": 1, "the rest": 34}, "shares_of_the_highest_filled_state_percent": {"In 5s": 51, "Cl 3p": 46, "Zn 3d": 1, "the rest": 1}, "shares_of_the_lowest_empty_state_percent": {"In 5p": 51, "Cl 3p": 7, "In 5s": 1, "the rest": 41}}, "structure": {"cell": {"a": 6.607, "b": 6.912, "c": 8.938, "beta": 109.85}, "sites": [["K", "2e", 0.198, 0.25, 0.0321], ["Zn", "2e", 0.7996, 0.25, 0.2195], ["In", "2e", 0.2981, 0.25, 0.5766], ["Cl", "2e", 0.5709, 0.25, 0.3549], ["Cl", "2e", 0.6349, 0.25, 0.9522], ["Cl", "4f", -0.028, 0.495, 0.718]], "relaxed_in": "r²SCAN+rVV10", "starting_structure": "a calculated one from the Alexandria database"}, "ground_state": {"method": "r²SCAN+rVV10", "program": "our DFT code", "energy_above_hull_meV_per_atom": 10, "magnetic_order": "none"}, "notes_on_the_results": {"notes": ["Part of In 5p lies far down, among the s bands, which pull its lower mark down to −14.9 eV, and can pull its centre too, which comes out at −5.27 eV, so neither is given as a value.", "The highest energy at which K 3p holds most of the states is −12.40 eV, and the next band begins 6.30 eV above that."]}, "run_times": {"this_property": ["Our DFT code, r²SCAN+rVV10 single point with density of states (14 atoms, 48 k-points, 504-point k-mesh for the density of states): 54 s on 16 vCPUs (Intel Xeon)."]}}